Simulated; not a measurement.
{"formula": "MgTi2S4", "space_group": "C2/m", "property": "Bader charges", "method": {"name": "r²SCAN, with Bader's analysis of the density", "program": "our DFT code", "known_error": "In our tests on over 100 crystals, our DFT code's and VASP's mean charges of an element differed by 0.01 e in the median, and by about 0.3 e at most, in perchlorates, where our DFT code's match a calculation with all the electrons."}, "notes": ["Sites are numbered by element in the order of the structure's list, and are given only where an element's atoms differ by 0.05 e or more.", "A Bader charge is not an oxidation state: in a salt it's usually smaller, and in an alloy it also counts how the atoms share the space.", "Our own script averages the atoms' charges, and gives any maximum of the density on a bond between two like atoms of a non-metal or metalloid to those atoms.", "Electrons between the atoms, as in an electride, count as an atom's unless the density has a maximum there.", "The remaining notes are on the crystal's structure and ground state.", "Without a U, r²SCAN can turn an insulating sulfide or selenide with moments into a metal, as r²SCAN did GaV₄S₈ in our tests, though most such metals had no gap in HSE06 either.", "r²SCAN can give a metal moments that are too large, or that the real one lacks, and can choose the wrong order."], "caution": "The crystal's structure or ground state is in some doubt; see the notes after the results.", "values": {"mean_charges_e": {"Mg": 1.7, "Ti": 1.7, "S": -1.28}, "charges_of_unlike_sites_e": {"S1": -1.22, "S2": -1.34}, "mean_basin_volumes_Å3": {"Mg": 5.6, "Ti": 9.5, "S": 26.0}}, "structure": {"cell": {"a": 13.308, "b": 3.504, "c": 6.077, "beta": 114.9}, "sites": [["Mg", "2a", 0, 0, 0], ["Ti", "4i", 0.2592, 0, 0.2899], ["S", "4i", 0.1225, 0, 0.4588], ["S", "4i", 0.3597, 0, 0.0136]], "relaxed_in": "r²SCAN", "starting_structure": "a calculated one from the Alexandria database"}, "ground_state": {"method": "r²SCAN", "program": "our DFT code", "energy_above_hull_meV_per_atom": 35, "magnetic_order": "ferromagnetic", "kind_of_order_is_decided_in_this_method": false}, "notes_on_the_results": {"notes": ["The remaining notes are on the crystal's structure and ground state.", "Learned potentials relaxed some other structures of this formula and put them higher, and DFT didn't calculate them, so one may still be lower.", "The magnetic order is undecided, since the lowest states are too close to rank with confidence."]}, "run_times": {"this_property": ["Our DFT code, r²SCAN single point with Bader charges (7 atoms, 768 k-points, spin-polarised): 20 s on 16 vCPUs (AMD EPYC)."]}}